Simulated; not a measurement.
{"formula": "La3N2Se", "space_group": "P-3m1", "property": "orbital make-up of the electronic states", "method": {"name": "r²SCAN, with Löwdin's projections of the states", "program": "our DFT code", "known_error": "In our tests on 61 crystals, our DFT code and VASP agreed within 0.05 eV on a centre and 1 point on a share nine times in ten, but another choice of orbitals often changes a share by 10 to 60% of itself, and typically moves a centre by 0.1 eV, or by 0.3 for an early metal's d and 0.7 for a metal's p."}, "notes": ["Our DFT code projects the states on free atoms' orbitals, made orthogonal by Löwdin's method, and our own script averages over energy, so counts and shares are approximate.", "A shell's centre is the mean energy of the middle 80% of its filled states, over all its element's atoms, and its marks are the means around their 10% and 90% points. Its count includes its share of the bonds, so a formally empty shell has one too.", "What a shell has below the lowest energy that is counted, as in the 2s bands of N, O and F, is left out, so its count can be short.", "Energies are from the Fermi level, and states are counted down to −12 eV. A shell may have gaps between its marks, so its centre is a mean and needn't be a level. Weight in a distant band can pull a mark far out, and the centre too.", "Densities of states are of both spins, and are converged to about 5%, except beside narrow peaks and in dips. Those at the Fermi level are averaged over about 0.1 eV, so beside a steep edge they take in its tail.", "The rest of the states lies in shells that aren't named, such as most elements' outer s, or in no orbital, as between the atoms. Most metals' empty p shells aren't projected on, so their neighbours' counts and shares take in part of that weight.", "The d shell of La is wide enough to take in part of the neighbours' states, so its weight in the filled states and at the Fermi level can be too high.", "The f shell of La is empty in the free atom, so its count is mixed in from other states, and its weight in the filled states and at the Fermi level depends much on the projection.", "These states are calculated without spin–orbit coupling, which would split Se 4p."], "values": {"filled_shells": {"La 5d": {"electrons_per_atom": 1.6, "centre_eV": -2.76, "lower_mark_eV": -4.3, "upper_mark_eV": -0.4}, "La 4f": {"electrons_per_atom": 0.2, "centre_eV": -2.61, "lower_mark_eV": -3.7, "upper_mark_eV": -1.2}, "N 2p": {"electrons_per_atom": 4.0, "centre_eV": -2.71, "lower_mark_eV": -3.6, "upper_mark_eV": -2.1}, "Se 4p": {"electrons_per_atom": 4.5, "centre_eV": -3.65, "lower_mark_eV": -4.6, "upper_mark_eV": -2.3}}, "states_at_the_fermi_level_per_eV_per_atom": 0.23, "mean_states_per_eV_per_atom_in_ranges_from_the_fermi_level": {"−1.5 to 0 eV": 0.11, "−0.3 to 0 eV": 0.22, "0 to 0.3 eV": 0.28, "0 to 1.5 eV": 0.45}, "shares_at_the_fermi_level_percent": {"La 5d": 82, "La 4f": 10, "N 2p": 3, "Se 4p": 3, "the rest": 2}, "states_at_the_fermi_level_per_eV_per_atom_of_its_element": {"La 5d": 0.37, "La 4f": 0.044, "N 2p": 0.023, "Se 4p": 0.034}}, "structure": {"cell": {"a": 3.858, "c": 10.005}, "sites": [["La", "1a", 0, 0, 0], ["La", "2d", "1/3", "2/3", 0.2892], ["N", "2d", "1/3", "2/3", 0.8409], ["Se", "1b", 0, 0, 0.5]], "relaxed_in": "r²SCAN", "starting_structure": "a calculated one from the Open Quantum Materials Database"}, "ground_state": {"method": "r²SCAN", "program": "our DFT code", "energy_above_hull_meV_per_atom": 0, "magnetic_order": "none"}, "notes_on_the_results": {"notes": ["Within 1.5 eV of the Fermi level the density of states, per eV and atom and averaged over about 0.1 eV, is highest (0.80) at the upper end of that range. Unaveraged, it is under 0.002, as in a gap or a very light band, from about −1.72 to −0.97 eV."]}, "run_times": {"this_property": ["Our DFT code, r²SCAN single point with density of states (6 atoms, 484 k-points, 2,800-point k-mesh for the density of states): 11 s on 16 vCPUs (AMD EPYC)."]}}